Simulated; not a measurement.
{"formula": "C10H18OS4", "space_group": "P2_1", "property": "electric field gradients and quadrupole couplings", "method": {"name": "r²SCAN+rVV10", "program": "dft", "known_error": "In our tests on 74 crystals, 83 quadrupole couplings of various elements lay typically 10% from the measured ones, and within 25% four times in five, though small ones can be far off."}, "notes": ["The gradients are for atoms at rest. Vzz is the tensor's principal value of largest size. A coupling is the size of eQVzz/h, for the isotope's tabulated quadrupole moment Q (Stone, IAEA, INDC(NDS)-0833, 2021). A site's number counts its element's sites in the structure's order.", "Our tests had no ²H. Where water or a CH₃, NH₃ or NH₄ group turns, a measured coupling is an average, and can be far smaller.", "The remaining notes are on the crystal's structure and ground state.", "In a crystal of molecules, the gap in r²SCAN+rVV10 was typically 35 to 45% narrower than by G₀W₀ in our tests."], "caution": "Some of these results are doubtful; see the notes after them.", "values": {"sites": {"C1": {"Vzz_1e21_V_per_m2": 2.52, "asymmetry": 0.35}, "C2": {"Vzz_1e21_V_per_m2": -0.71, "asymmetry": 0.96}, "C3": {"Vzz_1e21_V_per_m2": 2.46, "asymmetry": 0.34}, "C4": {"Vzz_1e21_V_per_m2": 2.5, "asymmetry": 0.38}, "C5": {"Vzz_1e21_V_per_m2": 2.35, "asymmetry": 0.26}, "C6": {"Vzz_1e21_V_per_m2": 2.61, "asymmetry": 0.36}, "C7": {"Vzz_1e21_V_per_m2": 2.03, "asymmetry": 0.25}, "C8": {"Vzz_1e21_V_per_m2": 2.2, "asymmetry": 0.23}, "C9": {"Vzz_1e21_V_per_m2": 5.33, "asymmetry": 0.07}, "C10": {"Vzz_1e21_V_per_m2": 2.54, "asymmetry": 0.31}, "H1": {"Vzz_1e21_V_per_m2": 2.68, "asymmetry": 0.05, "isotope": "2H", "quadrupole_coupling_size_MHz": 0.185, "highest_NQR_line_MHz": 0.141}, "H2": {"Vzz_1e21_V_per_m2": 2.72, "asymmetry": 0.05, "isotope": "2H", "quadrupole_coupling_size_MHz": 0.188, "highest_NQR_line_MHz": 0.143}, "H3": {"Vzz_1e21_V_per_m2": 2.75, "asymmetry": 0.04, "isotope": "2H", "quadrupole_coupling_size_MHz": 0.19, "highest_NQR_line_MHz": 0.144}, "H4": {"Vzz_1e21_V_per_m2": 2.62, "asymmetry": 0.05, "isotope": "2H", "quadrupole_coupling_size_MHz": 0.181, "highest_NQR_line_MHz": 0.138}, "H5": {"Vzz_1e21_V_per_m2": 2.74, "asymmetry": 0.04, "isotope": "2H", "quadrupole_coupling_size_MHz": 0.189, "highest_NQR_line_MHz": 0.144}, "H6": {"Vzz_1e21_V_per_m2": 2.69, "asymmetry": 0.06, "isotope": "2H", "quadrupole_coupling_size_MHz": 0.186, "highest_NQR_line_MHz": 0.142}, "H7": {"Vzz_1e21_V_per_m2": 2.75, "asymmetry": 0.03, "isotope": "2H", "quadrupole_coupling_size_MHz": 0.19, "highest_NQR_line_MHz": 0.144}, "H8": {"Vzz_1e21_V_per_m2": 2.63, "asymmetry": 0.04, "isotope": "2H", "quadrupole_coupling_size_MHz": 0.181, "highest_NQR_line_MHz": 0.138}, "H9": {"Vzz_1e21_V_per_m2": 2.6, "asymmetry": 0.05, "isotope": "2H", "quadrupole_coupling_size_MHz": 0.179, "highest_NQR_line_MHz": 0.137}, "H10": {"Vzz_1e21_V_per_m2": 2.7, "asymmetry": 0.03, "isotope": "2H", "quadrupole_coupling_size_MHz": 0.187, "highest_NQR_line_MHz": 0.142}, "H11": {"Vzz_1e21_V_per_m2": 2.7, "asymmetry": 0.03, "isotope": "2H", "quadrupole_coupling_size_MHz": 0.187, "highest_NQR_line_MHz": 0.141}, "H12": {"Vzz_1e21_V_per_m2": 2.67, "asymmetry": 0.05, "isotope": "2H", "quadrupole_coupling_size_MHz": 0.184, "highest_NQR_line_MHz": 0.14}, "H13": {"Vzz_1e21_V_per_m2": 2.65, "asymmetry": 0.04, "isotope": "2H", "quadrupole_coupling_size_MHz": 0.183, "highest_NQR_line_MHz": 0.139}, "H14": {"Vzz_1e21_V_per_m2": 2.66, "asymmetry": 0.07, "isotope": "2H", "quadrupole_coupling_size_MHz": 0.184, "highest_NQR_line_MHz": 0.141}, "H15": {"Vzz_1e21_V_per_m2": 2.73, "asymmetry": 0.04, "isotope": "2H", "quadrupole_coupling_size_MHz": 0.189, "highest_NQR_line_MHz": 0.143}, "H16": {"Vzz_1e21_V_per_m2": 2.7, "asymmetry": 0.03, "isotope": "2H", "quadrupole_coupling_size_MHz": 0.186, "highest_NQR_line_MHz": 0.141}, "H17": {"Vzz_1e21_V_per_m2": 2.75, "asymmetry": 0.04, "isotope": "2H", "quadrupole_coupling_size_MHz": 0.19, "highest_NQR_line_MHz": 0.145}, "H18": {"Vzz_1e21_V_per_m2": 2.74, "asymmetry": 0.03, "isotope": "2H", "quadrupole_coupling_size_MHz": 0.189, "highest_NQR_line_MHz": 0.143}, "O": {"Vzz_1e21_V_per_m2": -18.0, "asymmetry": 0.33, "Vzz_axis": "at 90° to its shortest bond (to C)", "isotope": "17O", "quadrupole_coupling_size_MHz": 11.1, "highest_NQR_line_MHz": 3.28}, "S1": {"Vzz_1e21_V_per_m2": -25.7, "asymmetry": 0.61, "isotope": "33S", "quadrupole_coupling_size_MHz": 43.1, "highest_NQR_line_MHz": 22.9}, "S2": {"Vzz_1e21_V_per_m2": -25.7, "asymmetry": 0.62, "isotope": "33S", "quadrupole_coupling_size_MHz": 43.1, "highest_NQR_line_MHz": 22.9}, "S3": {"Vzz_1e21_V_per_m2": -27.0, "asymmetry": 0.62, "isotope": "33S", "quadrupole_coupling_size_MHz": 45.3, "highest_NQR_line_MHz": 24.1}, "S4": {"Vzz_1e21_V_per_m2": -26.7, "asymmetry": 0.61, "isotope": "33S", "quadrupole_coupling_size_MHz": 44.8, "highest_NQR_line_MHz": 23.8}}}, "structure": {"cell": {"a": 4.779, "b": 14.931, "c": 9.213, "beta": 99.87}, "sites": [["C", "2a", 0.0094, 0, 0.0288], ["C", "2a", 0.0563, 0.6675, 0.2101], ["C", "2a", 0.1363, 0.6779, 0.058], ["C", "2a", 0.2118, 0.6113, 0.5498], ["C", "2a", 0.2194, 0.7342, 0.3175], ["C", "2a", 0.2964, 0.4754, 0.967], ["C", "2a", 0.3041, 0.3471, 0.1894], ["C", "2a", 0.3653, 0.4088, 0.4485], ["C", "2a", 0.477, 0.4069, 0.3044], ["C", "2a", 0.4887, 0.083, 0.4619], ["H", "2a", 0.0678, 0.9886, 0.9208], ["H", "2a", 0.0536, 0.5692, 0.4823], ["H", "2a", 0.0983, 0.5989, 0.2498], ["H", "2a", 0.0775, 0.3553, 0.1931], ["H", "2a", 0.1528, 0.9598, 0.1078], ["H", "2a", 0.1087, 0.7475, 0.0221], ["H", "2a", 0.1718, 0.179, 0.7972], ["H", "2a", 0.1766, 0.6058, 0.6637], ["H", "2a", 0.1476, 0.4349, 0.4289], ["H", "2a", 0.1611, 0.8026, 0.2815], ["H", "2a", 0.3585, 0.6605, 0.0577], ["H", "2a", 0.3577, 0.2778, 0.2231], ["H", "2a", 0.344, 0.4855, 0.8562], ["H", "2a", 0.3449, 0.3396, 0.4848], ["H", "2a", 0.3343, 0.1232, 0.3886], ["H", "2a", 0.449, 0.7277, 0.3223], ["H", "2a", 0.4449, 0.5158, 0.0431], ["H", "2a", 0.4429, 0.0903, 0.5734], ["O", "2a", 0.3176, 0.9492, 0.7172], ["S", "2a", 0.0895, 0.1153, 0.0847], ["S", "2a", 0.139, 0.7281, 0.5032], ["S", "2a", 0.3774, 0.358, 0.0047], ["S", "2a", 0.415, 0.9677, 0.4042]], "relaxed_in": "r²SCAN+rVV10", "starting_structure": "a measured one from the Crystallography Open Database"}, "ground_state": {"method": "r²SCAN+rVV10", "program": "dft", "energy_above_hull_meV_per_atom": 105, "magnetic_order": "none"}, "notes_on_the_results": {"notes": ["By Löwdin's projections, O's p orbital along the axis of Vzz holds 1.84 electrons, and the two across it 1.44 each on average. These counts move charge from anions to cations, so they compare only between sites with like neighbours, and to about 0.03 electron. In our tests such counts followed large changes of a gradient, but not always those of about 10%.", "Where the asymmetry is near 1, Vzz's sign and axis say little."]}, "run_times": {"this_property": ["r²SCAN+rVV10 single point with electric field gradients (66 atoms, 64 k-points): 35 s on 16 vCPUs (AMD EPYC).", "r²SCAN+rVV10 single point (66 atoms, 64 k-points): 51 s on 16 vCPUs (AMD EPYC).", "Together these used 23 vCPU-minutes."]}}